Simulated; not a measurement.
{"formula": "CuInTiS3", "space_group": "P2_1/m", "property": "orbital make-up of the electronic states", "method": {"name": "r²SCAN, with Löwdin's projections of the states", "program": "our DFT code", "known_error": "In our tests on 61 crystals, our DFT code and VASP agreed within 0.05 eV on a centre and 1 point on a share nine times in ten, but another choice of orbitals often changes a share by 10 to 60% of itself, and typically moves a centre by 0.1 eV, or by 0.3 for an early metal's d and 0.7 for a metal's p."}, "notes": ["Our DFT code projects the states on free atoms' orbitals, made orthogonal by Löwdin's method, and our own script averages over energy, so counts and shares are approximate.", "A shell's centre is the mean energy of the middle 80% of its filled states, over all its element's atoms, and its marks are the means around their 10% and 90% points. Its count includes its share of the bonds, so a formally empty shell has one too.", "Energies are from the valence-band top, and states are counted down to −12 eV, or −17 for In 5s, In 5p, Ti 3d and S 3p. A shell may have gaps between its marks, so its centre is a mean and needn't be a level. Weight in a distant band can pull a mark far out, and the centre too.", "The shares of the highest filled and the lowest empty state are means over any states that are degenerate with them. Those within 0.3 eV can differ, since a flatter band nearby can outweigh that state.", "The rest of the states lies in shells that aren't named, such as most elements' outer s, or in no orbital, as between the atoms. Most metals' empty p shells aren't projected on, so their neighbours' counts and shares take in part of that weight.", "These states are calculated without spin–orbit coupling, which would split In 5p.", "The remaining notes are on the crystal's structure and ground state.", "r²SCAN puts Cu's and Ag's filled d levels too high, so such a compound's gap is typically 0.6 to 1.1 eV too narrow, and can close."], "values": {"filled_shells": {"Cu 3d": {"electrons_per_atom": 9.6, "centre_eV": -2.95, "lower_mark_eV": -4.7, "upper_mark_eV": -1.4}, "In 5s": {"electrons_per_atom": 1.8, "centre_eV": -3.42, "lower_mark_eV": -6.4, "upper_mark_eV": -1.0}, "In 5p": {"electrons_per_atom": 1.0, "centre_eV": null, "lower_mark_eV": null, "upper_mark_eV": -1.9}, "Ti 3d": {"electrons_per_atom": 2.7, "centre_eV": -3.35, "lower_mark_eV": null, "upper_mark_eV": -1.1}, "S 3p": {"electrons_per_atom": 4.7, "centre_eV": -3.74, "lower_mark_eV": -5.8, "upper_mark_eV": -1.3}}, "shares_within_0.3_eV_of_the_valence_band_top_percent": {"S 3p": 48, "Ti 3d": 19, "Cu 3d": 18, "In 5s": 11, "In 5p": 1, "the rest": 2}, "shares_within_0.3_eV_of_the_conduction_band_bottom_percent": {"Ti 3d": 77, "S 3p": 12, "In 5p": 2, "Cu 3d": 2, "In 5s": 1, "the rest": 5}, "shares_of_the_highest_filled_state_percent": {"S 3p": 41, "Ti 3d": 32, "In 5s": 15, "Cu 3d": 6, "In 5p": 2, "the rest": 4}, "shares_of_the_lowest_empty_state_percent": {"Ti 3d": 85, "S 3p": 8, "In 5p": 2, "Cu 3d": 1, "the rest": 5}}, "structure": {"cell": {"a": 8.117, "b": 3.584, "c": 8.961, "beta": 111.57}, "sites": [["Cu", "2e", 0.0785, 0.25, 0.1064], ["In", "2e", 0.2408, 0.25, 0.7472], ["Ti", "2e", 0.6917, 0.25, 0.6632], ["S", "2e", 0.1154, 0.25, 0.3687], ["S", "2e", 0.5312, 0.25, 0.3618], ["S", "2e", 0.7705, 0.25, 0.9441]], "relaxed_in": "r²SCAN", "starting_structure": "a calculated one from the Alexandria database"}, "ground_state": {"method": "r²SCAN", "program": "our DFT code", "energy_above_hull_meV_per_atom": 89, "magnetic_order": "none"}, "notes_on_the_results": {"notes": ["Part of In 5p lies far down, among the s bands, which pull its lower mark down to −13.7 eV, and can pull its centre too, which comes out at −6.02 eV, so neither is given as a value.", "Part of Ti 3d lies far down, among the s bands, which pull its lower mark down to −8.2 eV, so that isn't given as a value."]}, "run_times": {"this_property": ["Our DFT code, r²SCAN single point with density of states (12 atoms, 128 k-points, 896-point k-mesh for the density of states): 32 s on 16 vCPUs (AMD EPYC)."]}}